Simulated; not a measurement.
{"formula": "SrCuSF", "space_group": "P4/nmm", "property": "shifts of the vibrations at Γ with pressure", "method": {"name": "harmonic modes at Γ, from force constants by perturbation theory in r²SCAN, in cells with 2% less and more volume, with the shape and atoms relaxed", "program": "The DFT code, with our own scripts for the modes and their slopes", "known_error": "In our tests on 14 insulators without moments, half of 62 measured slopes, all under 10 cm⁻¹ per GPa, were met within 0.4, and nine in ten within 1.1."}, "notes": ["A Grüneisen parameter is −d ln ν/d ln V, and a slope is that times the frequency over the bulk modulus, both at zero pressure and 0 K.", "In our tests, two codes' Grüneisen parameters differed by up to 0.15 for lines above 170 cm⁻¹, and mostly by up to 0.4 for those from 90 to 150, and none under 90 was compared. For a line near 90 cm⁻¹ that pressure softens fast, they were −5.9 and −4.4.", "Polar modes are taken at their transverse frequencies.", "The remaining notes are on the crystal's structure and ground state.", "r²SCAN puts Cu's and Ag's filled d levels too high, so such a compound's gap is typically 0.6 to 1.1 eV too narrow, and can close."], "structure": {"origin_choice": 2, "cell": {"a": 3.935, "c": 8.664}, "sites": [["Sr", "2c", 0.25, 0.25, 0.3308], ["Cu", "2a", 0.75, 0.25, 0], ["S", "2c", 0.25, 0.25, 0.8396], ["F", "2b", 0.75, 0.25, 0.5]], "relaxed_in": "r²SCAN", "starting_structure": "a calculated one from the Materials Project"}, "values": {"highest_mode_slope_cm-1_per_GPa": 5.7, "highest_mode_gruneisen_parameter": 1.29, "least_gruneisen_parameter_of_modes_from_50_cm-1": 1.15, "modes": [{"frequency_cm-1": 69, "symmetry": "Eu", "allowed_in": "infrared", "gruneisen_parameter": 4.1, "slope_cm-1_per_GPa": 3.8, "kinetic_energy_and_motion": "Cu 63%, Sr 30%"}, {"frequency_cm-1": 71, "symmetry": "Eg", "allowed_in": "Raman", "gruneisen_parameter": 3.9, "slope_cm-1_per_GPa": 3.7, "kinetic_energy_and_motion": "Cu 84%"}, {"frequency_cm-1": 93, "symmetry": "B1g", "allowed_in": "Raman", "gruneisen_parameter": 3.3, "slope_cm-1_per_GPa": 4.1, "kinetic_energy_and_motion": "Cu 100%"}, {"frequency_cm-1": 113, "symmetry": "Eg", "allowed_in": "Raman", "gruneisen_parameter": 1.6, "slope_cm-1_per_GPa": 2.4, "kinetic_energy_and_motion": "Sr 92%"}, {"frequency_cm-1": 114, "symmetry": "A2u", "allowed_in": "infrared", "gruneisen_parameter": 2.3, "slope_cm-1_per_GPa": 3.5, "kinetic_energy_and_motion": "Cu 54%, Sr 38%"}, {"frequency_cm-1": 154, "symmetry": "Eu", "allowed_in": "infrared", "gruneisen_parameter": 4.1, "slope_cm-1_per_GPa": 8.5, "kinetic_energy_and_motion": "S 84%; stretches Cu–S"}, {"frequency_cm-1": 169, "symmetry": "A2u", "allowed_in": "infrared", "gruneisen_parameter": 2.9, "slope_cm-1_per_GPa": 6.7, "kinetic_energy_and_motion": "S 71%; stretches Cu–S"}, {"frequency_cm-1": 185, "symmetry": "A1g", "allowed_in": "Raman", "gruneisen_parameter": 1.19, "slope_cm-1_per_GPa": 3.0, "kinetic_energy_and_motion": "Sr 93%"}, {"frequency_cm-1": 229, "symmetry": "Eg", "allowed_in": "Raman", "gruneisen_parameter": 2.2, "slope_cm-1_per_GPa": 6.8, "kinetic_energy_and_motion": "S 86%; stretches Cu–S"}, {"frequency_cm-1": 240, "symmetry": "B1g", "allowed_in": "Raman", "gruneisen_parameter": 1.75, "slope_cm-1_per_GPa": 5.7, "kinetic_energy_and_motion": "F 100%; stretches Sr–F"}, {"frequency_cm-1": 242, "symmetry": "Eu", "allowed_in": "infrared", "gruneisen_parameter": 1.68, "slope_cm-1_per_GPa": 5.5, "kinetic_energy_and_motion": "F 82%, Sr 17%; stretches Sr–F"}, {"frequency_cm-1": 281, "symmetry": "A1g", "allowed_in": "Raman", "gruneisen_parameter": 1.15, "slope_cm-1_per_GPa": 4.4, "kinetic_energy_and_motion": "S 93%; stretches Cu–S"}, {"frequency_cm-1": 322, "symmetry": "A2u", "allowed_in": "infrared", "gruneisen_parameter": 1.24, "slope_cm-1_per_GPa": 5.4, "kinetic_energy_and_motion": "F 80%; stretches Sr–F"}, {"frequency_cm-1": 328, "symmetry": "Eg", "allowed_in": "Raman", "gruneisen_parameter": 1.29, "slope_cm-1_per_GPa": 5.7, "kinetic_energy_and_motion": "F 97%; stretches Sr–F"}], "bulk_modulus_GPa": 74, "percent_change_of_axes_for_1_percent_of_volume": {"a": 0.3, "c": 0.4}}, "ground_state": {"method": "r²SCAN", "program": "dft", "energy_above_hull_meV_per_atom": 0, "magnetic_order": "none"}, "notes_on_the_results": {"notes": ["A separate calculation of its harmonic spectrum, by frozen waves, found no imaginary mode at its own wavevectors."]}, "run_times": {"this_property": ["r²SCAN relaxation in a fixed cell, 5 runs (8 atoms, 294 k-points): from 10 s (2 steps) to 18 s (3 steps) on 4 vCPUs (AMD EPYC), summing to 72 s.", "r²SCAN DFPT Γ-point phonons with their ground state, 3 runs (8 atoms, 100 k-points): 13 to 16 s each on 16 vCPUs (AMD EPYC), summing to 44 s.", "Together these used 17 vCPU-minutes."]}}